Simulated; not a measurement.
{"formula": "Ba2Pd5In4", "space_group": "Fmmm", "property": "Bader charges", "method": {"name": "r²SCAN, with Bader's analysis of the density", "program": "our DFT code", "known_error": "In our tests on over 100 crystals, our DFT code's and VASP's mean charges of an element differed by 0.01 e in the median, and by about 0.3 e at most, in perchlorates, where our DFT code's match a calculation with all the electrons."}, "notes": ["Sites are numbered by element in the order of the structure's list, and are given only where an element's atoms differ by 0.05 e or more.", "A Bader charge is not an oxidation state: in a salt it's usually smaller, and in an alloy it also counts how the atoms share the space.", "Our own script averages the atoms' charges, and gives any maximum of the density on a bond between two like atoms of a non-metal or metalloid to those atoms.", "Electrons between the atoms, as in an electride, count as an atom's unless the density has a maximum there."], "structure": {"cell": {"a": 6.129, "b": 10.471, "c": 16.369}, "sites": [["Ba", "8i", 0, 0, 0.367], ["Pd", "4a", 0, 0, 0], ["Pd", "8e", 0.25, 0.25, 0], ["Pd", "8f", 0.25, 0.25, 0.25], ["In", "16m", 0, 0.1621, 0.1275]], "relaxed_in": "r²SCAN", "starting_structure": "a calculated one from the Alexandria database"}, "values": {"mean_charges_e": {"Ba": 1.29, "Pd": -0.72, "In": 0.25}, "charges_of_unlike_sites_e": {"Pd1": -0.67, "Pd2": -0.66, "Pd3": -0.8}, "mean_basin_volumes_Å3": {"Ba": 27.6, "Pd": 23.9, "In": 22.0}}, "ground_state": {"method": "r²SCAN", "program": "our DFT code", "energy_above_hull_meV_per_atom": 47, "magnetic_order": "none"}, "run_times": {"this_property": ["Our DFT code, r²SCAN single point with Bader charges (11 atoms, 375 k-points): 9 s on 16 vCPUs (AMD EPYC)."]}}